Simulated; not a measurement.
{"material": "amorphous SiO₂/largely crystalline HfO₂ with an oxide layer of 75% Ca and 25% Na", "family": "dipole layers between amorphous silica and largely crystalline hafnia", "design": {"dopant": "Ca", "codopant": "Na", "share": 25}, "added_cations_1e14_per_cm2": {"Ca": 5.44, "Na": 1.81}, "method": "Learned potentials made this structure. NEP89 quenched the two films, and PET-MAD relaxed them, and then, with every mass set to 25 u, melted the middle of the stack at 5000 K, held it at 3200 K for 4.5 ps, cooled it to 1400 K in 9 ps and then to 100 K, and relaxed it. r²SCAN in our DFT code at 500 eV (PAW, Γ point, dipole correction) then relaxed it for up to 12 steps, towards 0.12 eV/Å. Atoms tagged 0 stayed where the potentials put them, and those tagged 2 moved as one body. The undoped stacks' and crystalline oxides' values were calculated beforehand in our DFT code, with the same PAW files. A threshold shift is the vacuum step of a blank, which is the same stack with a layer of HfO₂, less this stack's.", "check_against_measurements": {"summary": "This method missed its check against measured shifts twice. At first, against the stack with no layer, only three of La, Al, Y, Mg and Sc had the right sign, where four were asked. The blank was brought in after that, and Ti, Ta, Sr and three lanthanides were tried, the last with Y standing in for them in the melt. Differences between layers were then 0.32 V off (root mean square), where 0.25 was allowed and predicting no change gives 0.44. Against the blank, ten of the 11 shifts were too negative, and two of the three measured as positive weren't reproduced. The most negative shift was about twice the largest reported for it, and for the four new elements with negative measured shifts, differences were no better than predicting none. So the check supports a large change's direction, and not its size. Most measured doses are unknown, and two values are inferred from abstracts. The other elements, and the gap, thickness and energy, are unchecked.", "properties": {"threshold shift": {"bar": "missed, with differences between layers 0.32 V off, where 0.25 was allowed and predicting no change gives 0.44, and two of three measured positive shifts not reproduced", "least_change_taken_as_resolved": "0.75 V"}}}, "limits": "There is no silicon channel, gate metal or fixed charge, and the layer was put at the interface by hand. The potentials have no explicit long-range electrostatics. PET-MAD's energies favour large dipoles more than r²SCAN's do, so it probably exaggerates differences between layers. The slab's free faces can set its gap. The melt's height is fixed by an assumed volume for each oxide, which the added thickness mostly repeats.", "zero_of_the_shifts": "The blank only adds HfO₂ to HfO₂, which should shift nothing, yet its vacuum step lies 0.26 ± 0.05 V from that of the stack with no layer, for an unknown cause. So the zero of these shifts is unsure by about that much, and those from the blank were mostly more negative than the measured ones.", "cells": 128, "threshold_shift_V": {"mean": -1.138, "standard_error": 0.086}, "added_thickness_angstrom": {"mean": 1.907, "standard_error": 0.025}, "slab_gap_r2SCAN_plus_HSE06_opening_eV": {"mean": 4.722, "standard_error": 0.054}, "energy_per_cation_from_crystalline_oxide_eV": {"mean": -0.806, "standard_error": 0.029}, "single_cells_shifts_V": [-0.69, -1.52, -2.64, -3.1, -2.98, -1.85, -1.27, -0.78, -0.33, -1.56, -1.49, -2.9, -1.33, -1.08, -2.57, -0.28, -1.42, -2.09, -1.09, 1.41, -0.95, 0.52, 0.34, -1.36, -1.81, -0.5, -1.04, -0.32, -2.17, 1.36, -1.29, -3.42, -3.63, -0.81, -0.54, 0.28, -0.06, -2.15, -1.28, -0.73, -0.6, -1.58, -1.0, -0.86, -2.08, -0.08, 0.05, 0.14, -0.4, -1.46, -1.38, -0.13, -0.66, 0.27, -1.7, -1.64, -3.33, -0.68, -1.6, -0.97, -1.43, 0.15, 0.03, -1.18, -0.73, -2.21, 0.25, -2.72, -0.95, -0.71, -1.48, -1.16, 1.02, -2.13, -0.91, -1.37, -1.41, -1.81, -2.48, -1.65, -2.34, -1.19, -2.28, -3.13, -0.29, -1.31, -2.95, -0.43, -1.7, -2.26, -1.37, -2.37, -0.62, -0.34, -1.34, -0.05, -1.5, -1.12, -0.98, -1.65, -1.15, -0.59, -0.13, -1.67, -0.14, -1.37, -0.5, -2.45, -1.22, -1.41, -0.22, -1.91, -0.82, -1.75, -0.78, -1.24, -1.48, -1.53, -0.08, -0.77, -0.29, -1.62, 0.21, 0.01, -0.11, -0.18, -0.39, -1.32], "report": "Means over 128 cells, each ± its standard error. Learned potentials melted, quenched and relaxed them, and r²SCAN relaxed their middles further.\nThreshold shift from the blank: −1.14 ± 0.09 V. Single cells scatter by 0.97 V, with quartiles of −1.65, −1.19 and −0.42 V.\nThat is a dipole of −0.42 ± 0.03 D for each added cation, counted positive where the hafnia's side is positive.\nFrom the stack with no layer, the shift would be −0.87 ± 0.09 V. The check against measurements didn't settle which zero is better.\nFormal ionic charges on the same atoms, with no electronic screening, would give −1.13 ± 0.29 V from the blank.\nIn 4 of the cells, HSE06 at fixed atoms moves the shift by −0.06 ± 0.02 V. That isn't included.\nNo measured shift was compared for Ca.\nNo measured shift was compared for Na.\nCa: effective coordination number 4.7, with Ca–O bonds of 2.33 Å. Of its oxygens, 56% also bind Si and 57% Hf. Its depths have a standard deviation of 2.0 Å.\nNa: effective coordination number 4.3, with Na–O bonds of 2.39 Å. Of its oxygens, 65% also bind Si and 45% Hf. Its depths have a standard deviation of 2.8 Å.\nAgainst the stack with no layer, Si–O–Si bridges change by −1.9 ± 0.2 a cell, and oxygens on just one Si by +3.9 ± 0.3. Against the blank, whose HfO₂ itself opens about two bridges, they change by +0.2 ± 0.2 and −0.2 ± 0.3.\nThickness added to the stack with no layer: +1.91 ± 0.03 Å. The melt was held 1.95 Å taller, by an assumed 26.8 Å³ for each added cation with its oxygen, so this thickness mostly repeats an input.\nGap of the whole slab: 4.72 ± 0.05 eV, against 5.09 in the blank. It is r²SCAN's mean of 3.73 eV, plus the 0.99 eV that HSE06 adds in 4 of the cells.\nIn r²SCAN the highest filled state lies 94% on O, with 25% in the two unmelted outer layers. In r²SCAN the lowest empty state lies 54% on O, 27% on Hf, 13% on Si, with 61% in the two unmelted outer layers. A state's shares are as our DFT code divides it among the atoms, and another division would give other shares.\nEnergy to take in a cation from CaO (space group 225, relaxed in r²SCAN in VASP) and Na₂O (space group 225, relaxed in r²SCAN in VASP): −0.81 ± 0.03 eV. It includes what the fast quench leaves in the glass.\nr²SCAN's root mean square force on the melted atoms was 0.26 eV/Å before it relaxed them. The largest force left in a cell has a median of 0.10 eV/Å, and is at most 1.02.", "run_times": ["melt and quench of 2 cells with the learned potential PET-MAD, 64 runs (159 atoms): 2,047 to 5,089 s each on 4 vCPUs (AMD EPYC, Intel Xeon).", "r²SCAN relaxation in our DFT code, 128 runs (159 atoms): 94 to 1,174 s each on 16 vCPUs (AMD EPYC, Intel Xeon).", "HSE06 single point in our DFT code, 4 runs (159 atoms): 416 to 817 s each on 16 vCPUs (AMD EPYC, Intel Xeon)."]}